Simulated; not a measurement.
{"formula": "MgAu5Ge", "space_group": "P4/mmm", "property": "orbital make-up of the electronic states", "method": {"name": "r²SCAN, with Löwdin's projections of the states", "program": "our DFT code", "known_error": "In our tests on 61 crystals, our DFT code and VASP agreed within 0.05 eV on a centre and 1 point on a share nine times in ten, but another choice of orbitals often changes a share by 10 to 60% of itself, and typically moves a centre by 0.1 eV, or by 0.3 for an early metal's d and 0.7 for a metal's p."}, "notes": ["Our DFT code projects the states on free atoms' orbitals, made orthogonal by Löwdin's method, and our own script averages over energy, so counts and shares are approximate.", "A shell's centre is the mean energy of the middle 80% of its filled states, over all its element's atoms, and its marks are the means around their 10% and 90% points. Its count includes its share of the bonds, so a formally empty shell has one too.", "Energies are from the Fermi level, and states are counted down to −12 eV, or −17 for Ge 4s and Ge 4p. A shell may have gaps between its marks, so its centre is a mean and needn't be a level. Weight in a distant band can pull a mark far out, and the centre too.", "Densities of states are of both spins, and are converged to about 5%, except beside narrow peaks and in dips. Those at the Fermi level are averaged over about 0.1 eV, so beside a steep edge they take in its tail.", "These states are calculated without spin–orbit coupling, which would split Au 5d."], "caution": "Some of these results are doubtful; see the notes after them.", "values": {"filled_shells": {"Au 5d": {"electrons_per_atom": 9.7, "centre_eV": -4.84, "lower_mark_eV": -6.5, "upper_mark_eV": -3.1}, "Ge 4s": {"electrons_per_atom": 1.7, "centre_eV": -8.97, "lower_mark_eV": -11.2, "upper_mark_eV": -1.5}, "Ge 4p": {"electrons_per_atom": 3.1, "centre_eV": -4.37, "lower_mark_eV": -7.4, "upper_mark_eV": -0.7}}, "states_at_the_fermi_level_per_eV_per_atom": 0.33, "mean_states_per_eV_per_atom_in_ranges_from_the_fermi_level": {"−1.5 to 0 eV": 0.32, "−0.3 to 0 eV": 0.31, "0 to 0.3 eV": 0.3, "0 to 1.5 eV": 0.29}, "shares_at_the_fermi_level_percent": {"Au 5d": 21, "Ge 4p": 19, "Ge 4s": 5, "the rest": 55}, "states_at_the_fermi_level_per_eV_per_atom_of_its_element": {"Au 5d": 0.097, "Ge 4s": 0.12, "Ge 4p": 0.45}}, "structure": {"cell": {"a": 4.216, "c": 7.163}, "sites": [["Mg", "1a", 0, 0, 0], ["Au", "1c", 0.5, 0.5, 0], ["Au", "4i", 0, 0.5, 0.2753], ["Ge", "1d", 0.5, 0.5, 0.5]], "relaxed_in": "r²SCAN", "starting_structure": "a calculated one, made by putting other elements into a structure from the Materials Project or the Crystallography Open Database and relaxing it with the learned potential PET-OMat"}, "ground_state": {"method": "r²SCAN", "program": "our DFT code", "energy_above_hull_meV_per_atom": 62, "magnetic_order": "none"}, "notes_on_the_results": {"notes": ["Within 1.5 eV of the Fermi level the density of states, per eV and atom and averaged over about 0.1 eV, is highest (0.35) at −0.90 eV. Within 1.5 eV of the Fermi level it is lowest (0.21) at the lower end of that range.", "The rest of the states lies in shells that aren't named, such as most elements' outer s, or in no orbital, as between the atoms. At the Fermi level it is so large that the named shells are a poor description. Most metals' empty p shells aren't projected on, so their neighbours' counts and shares take in part of that weight."]}, "run_times": {"this_property": ["Our DFT code, r²SCAN single point with density of states (7 atoms, 405 k-points, 2,304-point k-mesh for the density of states): 31 s on 4 vCPUs (AMD EPYC)."]}}